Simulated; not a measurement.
{"property": "capture of carriers at a defect's level", "host": "monoclinic HfO₂", "formula": "HfO2", "space_group": "P2_1/c", "defect": "Ba on a site of Hf next to S on a site of O", "symbol": "Ba_Hf–S_O", "level": "(+2/+1)", "lies_on": "site 2 of O's 2 kinds (3 Hf at a mean 2.08 Å in the crystal)", "method": "Every value is calculated by DFT, and not measured, in our plane-wave PAW DFT code. Each is under its method's name: the screened hybrid HSE06; DD-r²SCAN, which is r²SCAN with a share of 1/ε∞ = 0.22 of unscreened exact exchange; the middle-range hybrid HISS; or plain r²SCAN, whose gap is too narrow. The cell has 144 sites, on r²SCAN's lattice, with one mean-value k-point and smooth cutoffs centred on 510 eV (HSE06 and HISS) and 540 eV (DD-r²SCAN and r²SCAN). Each charge's start came from a search of many sites, shapes and spins in r²SCAN and HSE06, on an earlier build. HSE06 relaxed those starts. To find two states that a downhill path joins, one charge's structure is then given the other charge and relaxed. Each method relaxed both states at those spins, and followed each along the line through the minima, with closed shells kept unpolarised. Lower electronic states were searched for at both minima's structures, and not at the other points. The points take a looser SCF tolerance than the default, which moved a test's energy by under 0.2 meV. Where the carrier leaves its orbital on the defect, the difference of the two curves is extended as a straight line. Levels have Kumagai and Oba's correction (Phys. Rev. B 89, 195205), and count from that method's own band edges. The ions beyond the cell are added, as a second vibration that a point charge displaces, to the relaxation energies, Huang–Rhys factors, light, barriers and cross-sections. Cross-sections follow Alkauskas, Yan and Van de Walle (Phys. Rev. B 90, 075202), on each method's anharmonic curves. All take HSE06's electron–phonon coupling with the bands within 26 meV of the edge, uncorrected for the cell's charge, and a point charge's Sommerfeld factor at HSE06's harmonic mean mass. That analysis is by our own code. There is no spin–orbit coupling, dispersion term, vibrational entropy or narrowing of the gap by vibrations.", "lab_check": {"result": "This kind missed most of the marks that were set before it was compared with measurements. Only its levels passed. The figures are HSE06's, mostly for Si, Ge and GaN, and no gate oxide or silicon nitride was checked.", "levels": "Passed in HSE06 and DD-r²SCAN, and missed in the other two. 55 of 57 were found, and missed by 0.13 eV on average (10% of the gap), and by up to 0.67. DD-r²SCAN's missed by 0.13, HISS's by 0.18 and r²SCAN's by 0.28. Differences within a host missed by 0.14 eV, which is 90% of their mean size, though those over 0.2 eV had the right sign in 93% of pairs. The only three in oxides (Ga₂O₃ and ZnO) were all about 0.4 eV too shallow (34 to 71% of their depth). HSE06's gaps of GaN and AlN are 8% too narrow, and the other hybrids' 5 to 16% too wide. Oxides' gaps may be further off.", "relaxation_energies": "Missed. 20 were too large by 0.17 eV on average (53% of the measured mean), as an offset and not a factor, and the other hybrids' were larger still. In GaN about 0.07 eV of that comes from how the measured ones are defined. Changes within a host were good to 28%, and those over 0.1 eV had the right sign in 96% of pairs. Ten phonon energies were 37% too low, largely as they leave out the ions beyond the cell.", "light": "Missed. All 16 energies were too low, by 0.45 eV on average (17%; DD-r²SCAN's missed by 12% and HISS's by 11%) and by up to 1.3 in ZnO, though changes over 0.2 eV within a host all had the right sign. Ten widths in GaN were within 11% on average, but their order was unreliable.", "cross_sections": "Missed badly. 30 of 44 got a value. The 16 that release under three times their relaxation energy were off by a median factor of 10, and by up to 10⁵. The other 14 were off by a median factor of about 6,000, and by up to 10¹⁰ or more, nearly all too low, as were all 7 at attractive centres.", "barriers": "Missed. The cross-sections' own had a value for only 11, which missed by 0.02 eV on average, or as much as their size. Of the 16 classical barriers on the curves, 8 were under 0.1 eV, and the rest were 0.12 to 2.3 eV. So a high barrier or a small cross-section here doesn't show that the real capture is slow."}, "known_error": "A random sample, of 69 levels of 25 defects, was repeated in HSE06 in a cell about twice as large, at one k-point. In gaps over 2 eV the levels moved by 0.3% of the gap on average, the relaxation energies by 1.5% of their mean and the barriers by 5% of theirs. In narrower gaps those were 1.3%, 7% and 27%, the last mostly in a few cases. Cross-sections typically moved under twofold, but at worst by over 10⁵ (in Ge). By the later, fuller set of those repeats, about one in nine distances between the minima, and one in seven Huang–Rhys factors, moved by 10% or more. Searching 26 crossings in all coordinates changed their barriers by about 20% of their mean, and lowered 5 by over 0.1 eV. In a small cell, VASP's HSE06 repeated 172 sums of the two relaxation energies to 0.3% of their mean in the wider gaps, and to 0.5% in the narrower. In one more it ended in another electronic state, and was 55% higher. A barrier that rests on an extended curve is rough. Searching 61 defects again, with three times the random moves, found a lower state at 7 of their 183 stable charges (4%).", "definitions": "Q is the mass-weighted distance along the straight line from the higher charge's minimum (x = 0) to the lower's (x = 1). A charge's relaxation energy is its energy at the other's structure above its own minimum. Its phonon energy is from the cell's curvature along Q about that minimum, and its Huang–Rhys factor counts the phonons in its relaxation. A barrier on the curves is the least classical energy at which the two states meet, with the carrier at its band's edge. Tunnelling or a crossing off the line can make a real activation energy far lower, and a repulsive centre's field adds to it. Marcus's is (released − λ)²/4λ, for the mean relaxation energy λ, where the two are within twofold. A capture is inverted if it releases more than the final charge's relaxation energy. Light's energies are vertical ones, between the level and that band's edge. They're given where they lie in the gap and both charges keep the carrier on the defect, and don't show that it glows. A width is at half height, for a Gaussian. It takes one vibration along the line for all those in the cell, and so is narrower than they would give wherever soft and stiff ones both take part. A cross-section is for direct capture by many phonons alone, into one final structure, and is the coefficient over √(3kT/m), with the density-of-states mass. It leaves out capture through excited or hydrogen-like states, other vibrations, Auger capture and light, so a real one can be far larger. The carrier is taken to be in its band, though many oxides trap holes by themselves. A host's atom between the sites, with an empty site beside it, has sometimes just swung aside by about 1 Å, with its bonds whole. A small v is a vacancy.", "notes_with_values_in_HSE06_unless_they_name_another_method": ["In this host HSE06 traps a hole with no defect, about 0.11 eV from its band's edge. So a defect binds one only by as much as its level is deeper than that.", "Some of these results are doubtful; see the notes after them."], "band_gap_eV": {"HSE06": 5.72, "DD-r²SCAN": 6.58, "HISS": 6.58, "r²SCAN": 4.59}, "level_above_valence_band_eV": {"HSE06": 2.56, "DD-r²SCAN": 2.92, "HISS": 3.17, "r²SCAN": 1.63}, "distance_between_the_minima_u½Å": {"HSE06": 5.98, "DD-r²SCAN": 6.62, "HISS": 6.43, "r²SCAN": 5.9}, "longest_move_of_an_atom_Å": {"HSE06": 0.49, "DD-r²SCAN": 0.5, "HISS": 0.5, "r²SCAN": 0.47}, "part_of_each_relaxation_energy_from_ions_beyond_the_cell_eV": 0.28, "states": [{"charge": 2, "net_spin_μB": 0, "structure_in_HSE06": "One S lies between the sites, with 2 O at 1.61 to 1.62 Å, 3 Hf at 2.47 to 3.11 Å and 1 Ba at 2.92 Å. One Ba lies on a 7-fold site of Hf, with 6 O at 2.32 to 2.64 Å and 1 S at 2.92 Å. A 3-fold site of O is empty, 2.09 Å from the S and 1.97 Å from the Ba. Those two atoms are 2.92 Å apart.", "relaxation_energy_eV": {"HSE06": 2.3, "DD-r²SCAN": 2.38, "HISS": 2.65, "r²SCAN": 1.87}, "phonon_energy_meV": {"HSE06": 48, "DD-r²SCAN": 47, "HISS": 50, "r²SCAN": 44}, "Huang_Rhys_factor": {"HSE06": 46.0, "DD-r²SCAN": 48.0, "HISS": 51.0, "r²SCAN": 39.0}}, {"charge": 1, "net_spin_μB": 1, "structure_in_HSE06": "One S lies between the sites, with 2 O at 1.65 to 2.03 Å, 3 Hf at 2.48 to 3.22 Å and 1 Ba at 2.82 Å. One Ba lies 0.34 Å from a 7-fold site of Hf, with 7 O at 2.32 to 3.36 Å and 1 S at 2.82 Å. A 3-fold site of O is empty, 1.67 Å from the S and 2.12 Å from the Ba. Those two atoms are 2.82 Å apart.", "relaxation_energy_eV": {"HSE06": 1.71, "DD-r²SCAN": 1.81, "HISS": 1.82, "r²SCAN": 1.75}, "phonon_energy_meV": {"HSE06": 19, "DD-r²SCAN": 19, "HISS": 19, "r²SCAN": 19}, "Huang_Rhys_factor": {"HSE06": 80.0, "DD-r²SCAN": 85.0, "HISS": 83.0, "r²SCAN": 82.0}}], "electron_capture": {"reaction": "Ba_Hf–S_O(+2) + e⁻ → Ba_Hf–S_O(+1)", "centre": "attractive", "energy_released_eV": {"HSE06": 3.15, "DD-r²SCAN": 3.66, "HISS": 3.41, "r²SCAN": 2.95}, "Marcus's_barrier_eV": {"HSE06": 0.16, "DD-r²SCAN": 0.29, "HISS": 0.15, "r²SCAN": 0.18}, "emitted_light_eV": {"HSE06": 1.45, "DD-r²SCAN": 1.85, "HISS": 1.59, "r²SCAN": 1.2}, "its_width_at_0_K_eV": {"HSE06": 0.44, "DD-r²SCAN": 0.44, "HISS": 0.43, "r²SCAN": 0.45}, "absorbed_light_that_frees_the_carrier_eV": {"HSE06": 5.46, "DD-r²SCAN": 6.04, "HISS": 6.05}, "doubts_on_the_cross_section": "An attractive centre often captures much faster through its hydrogen-like states.", "direct_multiphonon_cross_section_at_300_K_cm²": {"HSE06": 2e-22, "DD-r²SCAN": "under 1e-24", "HISS": 1.1e-23, "r²SCAN": 2.2e-20}, "in_HSE06": {"coupling_eV_per_u½Å": 0.0014, "coupling_taken_at": "Ba_Hf–S_O(+1)", "Sommerfeld_factor_at_300_K": 21.0, "coefficient_at_300_K_cm³_per_s": 1.9e-15, "cross_section_cm²": {"150 K": 1.8e-22, "450 K": 4.9e-22}, "its_activation_energy_near_300_K_eV": 0.03}}, "hole_capture": {"reaction": "Ba_Hf–S_O(+1) + h⁺ → Ba_Hf–S_O(+2)", "centre": "repulsive", "energy_released_eV": {"HSE06": 2.56, "DD-r²SCAN": 2.92, "HISS": 3.17, "r²SCAN": 1.63}, "barrier_on_the_curves_eV": {"HSE06": 0.03, "DD-r²SCAN": "not found, as the level stops moving", "HISS": "not found, as the level stops moving", "r²SCAN": 0.02}, "Marcus's_barrier_eV": {"HSE06": 0.04, "DD-r²SCAN": 0.08, "HISS": 0.1, "r²SCAN": 0.0}, "emitted_light_eV": {"HSE06": 0.26, "DD-r²SCAN": 0.54, "HISS": 0.52}, "its_width_at_0_K_eV": {"DD-r²SCAN": 0.39, "HISS": 0.4}, "absorbed_light_that_frees_the_carrier_eV": {"HSE06": 4.27, "DD-r²SCAN": 4.73, "HISS": 4.99, "r²SCAN": 3.38}, "direct_multiphonon_cross_section_at_300_K_cm²": {"HSE06": 3.5e-18, "r²SCAN": 4.8e-18}, "in_HSE06": {"coupling_eV_per_u½Å": 0.0061, "coupling_taken_at": "Ba_Hf–S_O(+2)", "Sommerfeld_factor_at_300_K": 0.0014, "coefficient_at_300_K_cm³_per_s": 2.3e-11, "cross_section_cm²": {"150 K": 4.2e-19, "450 K": 9.3e-18}, "its_activation_energy_near_300_K_eV": 0.07}}, "agreement_between_methods": {"the_level_lies": {"in the gap's lower half": "HSE06, DD-r²SCAN, HISS and r²SCAN"}, "the_lower_barrier_on_the_curves_is": {"the hole's": "HSE06 and r²SCAN"}, "the_electron's_capture_is": {"inverted": "HSE06, DD-r²SCAN, HISS and r²SCAN"}, "the_hole's_capture_is": {"inverted": "HSE06, DD-r²SCAN and HISS", "not inverted": "r²SCAN"}, "range_of_λ_among_the_hybrids_as_percent_of_its_mean": 11}, "atoms_in_HSE06": {"orbital_that_takes_the_carrier": "By Löwdin's projections at x = 0.4 and one k-point, which can make like atoms differ, it has 41% on S1 (mostly p), 22% on O2 (mostly p) and 7% on Hf1 (mostly d), and 2% on the half of the atoms that is furthest from the defect.", "bonds_and_near_distances_that_change_most_Å_from_+2_to_+1": ["O2–S1 1.624 → 2.477", "Hf5–O2 2.417 → 2.131", "O10–Ba1 3.692 → 3.496", "Hf4–O2 2.211 → 2.038", "O3–S1 2.188 → 2.031", "O2–Hf3 2.280 → 2.132"], "columns": "atom | place at x = 0, in Å from the defect's middle | move to x = 1, in Å | moments at x = 0 and 1, in μB | Bader charges likewise", "nearest_atoms": ["S1 | 0.38 -0.99 1.14 | -0.10 0.02 -0.44 | 0.00 0.44 | 1.12 0.36", "Ba1 | -0.70 1.30 -0.31 | -0.04 0.16 0.01 | 0.00 0.04 | 1.55 1.53", "O1 | 0.16 0.39 1.95 | 0.05 -0.11 -0.17 | 0.00 0.12 | -1.33 -1.28", "O2 | 0.45 -1.91 2.48 | -0.11 -0.27 0.39 | 0.00 0.09 | -1.31 -1.32", "O3 | 0.89 -2.88 0.17 | -0.04 0.04 -0.01 | 0.00 0.18 | -1.31 -1.23", "O4 | 1.33 2.27 0.24 | 0.09 -0.09 -0.08 | 0.00 0.00 | -1.35 -1.35", "Hf1 | 2.33 -1.44 -0.54 | 0.04 0.03 -0.03 | 0.00 0.02 | 2.69 2.67", "O5 | -1.70 2.85 -1.75 | -0.06 0.07 -0.04 | 0.00 0.00 | -1.38 -1.38", "Hf2 | -0.53 -1.06 -2.89 | 0.02 0.01 0.03 | 0.00 0.01 | 2.73 2.73", "O6 | 1.27 -1.92 -2.26 | 0.03 -0.02 -0.03 | 0.00 0.01 | -1.38 -1.38", "Hf3 | -1.63 -0.99 2.58 | 0.19 -0.07 -0.01 | 0.00 0.01 | 2.69 2.73", "O7 | -2.02 -0.01 -1.94 | 0.03 0.03 0.03 | 0.00 0.00 | -1.39 -1.40", "O8 | -2.07 2.87 1.10 | -0.05 0.03 0.03 | 0.00 0.00 | -1.38 -1.39", "O9 | -2.58 0.00 1.01 | 0.06 -0.02 0.01 | 0.00 0.00 | -1.39 -1.40", "Hf4 | 1.69 -3.68 2.02 | -0.08 0.11 0.06 | 0.00 0.01 | 2.77 2.77", "Hf5 | 1.19 -1.30 4.71 | -0.03 -0.07 -0.04 | 0.00 0.00 | 2.78 2.78", "O10 | 0.30 4.82 -0.81 | -0.03 -0.05 0.02 | 0.00 0.00 | -1.37 -1.37"]}, "curves_in_HSE06": {"columns": "x | Q in u½Å | the cell's energy in eV above its own minimum, of Ba_Hf–S_O(+2) | of Ba_Hf–S_O(+1). Brackets mark a point that the curve leaves out, as one charge's electrons are changing their state there or before it, and a dash one that wasn't obtained.", "points": ["-0.39 | -2.32 | 2.669 | 4.765", "-0.31 | -1.85 | 1.451 | 3.465", "-0.22 | -1.32 | 0.627 | 2.526", "-0.16 | -0.95 | 0.295 | 2.095", "0.00 | 0.00 | 0.000 | 1.424", "0.20 | 1.20 | 0.261 | 0.904", "0.40 | 2.39 | 0.773 | 0.479", "0.60 | 3.59 | 1.287 | 0.200", "0.80 | 4.79 | 1.702 | 0.052", "1.00 | 5.98 | 2.021 | 0.000", "1.34 | 8.00 | 2.510 | 0.201", "1.57 | 9.38 | 2.951 | 0.619", "1.83 | 10.97 | 3.671 | 1.404", "2.12 | 12.66 | 4.749 | 2.600"]}, "host_crystal": {"primitive_cell_Å": ["5.1136 0.0000 -0.0068", "0.0000 5.1816 0.0000", "-0.8647 0.0000 5.2237"], "supercell_matrix": [[-1, 2, -1], [1, 2, 1], [2, -1, -1]], "nearest_image_Å": 12.4, "means_over_directions_in_r²SCAN": {"optical_permittivity": 4.55, "static_permittivity": 17.6, "mean_longitudinal_optical_phonon_meV": 83}, "masses_of_one_band_and_valley_in_HSE06": {"electron": {"density_of_states": 1.6, "harmonic_mean": 1.3}, "hole": {"density_of_states": 3.1, "harmonic_mean": 2.7}}}, "notes_on_the_results": {"notes_with_values_in_HSE06_unless_they_name_another_method": ["This Ba_Hf–S_O(+2) lies 0.61 eV above the lowest that was found at that charge, and so is metastable. The level between the two charges' lowest states is at 3.18 eV from the valence band's edge.", "In Ba_Hf–S_O(+2), S has left its site.", "In Ba_Hf–S_O(+1), S has left its site.", "Ba_Hf–S_O(+1) is never the lowest charge (a negative U), by at least 0.85 eV: +2 and 0 are equal at 2.33 eV from the valence band's edge.", "In HSE06, DD-r²SCAN, HISS and r²SCAN the carrier moves to other atoms on the way to the conduction band, and the curves follow it. Its first orbital might give a lower barrier.", "In DD-r²SCAN and HISS the level stops moving along the line before it reaches the valence band. An excited state, which an extended curve may follow, or other motions could still take it there, so this doesn't show that holes are captured slowly."]}, "run_times": ["HSE06 relaxation and search for lower electronic states in our DFT code, 4 runs (144 atoms): 35 to 44 s each on one H100.", "HSE06 in our DFT code: both charges' relaxations, the points of both curves, and the searches for lower electronic states (144 atoms): 291 s on one H100.", "HSE06 relaxation of the perfect supercell, and band edges in the primitive cell, in our DFT code (144 atoms): 19 s on one H200.", "HSE06 electron–phonon couplings with the band edges in our DFT code (144 atoms): 171 s on one H100.", "DD-r²SCAN in our DFT code: both charges' relaxations, the points of both curves, and the searches for lower electronic states (144 atoms): 368 s on one H100.", "DD-r²SCAN relaxation of the perfect supercell, and band edges in the primitive cell, in our DFT code (144 atoms): 17 s on one H200.", "HISS in our DFT code: both charges' relaxations, the points of both curves, and the searches for lower electronic states (144 atoms): 364 s on one H100.", "HISS relaxation of the perfect supercell, and band edges in the primitive cell, in our DFT code (144 atoms): 49 s on one H200.", "r²SCAN in our DFT code: both charges' relaxations, the points of both curves, and the searches for lower electronic states (144 atoms): 1,596 s on 32 vCPUs (Intel Xeon 6975P-C).", "r²SCAN relaxation of the perfect supercell, and band edges in the primitive cell, in our DFT code (144 atoms): 20 s on 32 vCPUs (AMD EPYC)."]}